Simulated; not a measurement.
{"film": "amorphous TiO₂", "gas": "H₂", "bond": "Ti–O", "reaction": "Ti–O + H₂ → Ti–H + H–O", "method": "Plane-wave PAW DFT in VASP 6.6.1, at Γ, in fixed periodic cells with one molecule and no spin. The learned potential PET-MAD, with D3(BJ), proposed paths from each bond's roomiest sides, chose the bonds that DFT repeats, and chose the optimiser's steps. r²SCAN+rVV10 converged every minimum and saddle on its own forces at 400 eV, and relaxed down both sides of each saddle. Vibrations, and the energies that an outcome or a doubt quotes, are also at those settings. The other energies are single points at those structures, at 600 eV and with harder PAW datasets for most non-metals, in r²SCAN+rVV10, r²SCAN, rev-vdW-DF2 and PBE0-D3(BJ), of which the last three may prefer other structures. The top and the products were also tried as a triplet and with opposed spins, in r²SCAN+rVV10.", "cells": "The film is modelled by 6 periodic cells, with no surface, which were chosen from 8 for a low energy and a wide gap. First the learned potential PET-MAD-S 1.6 quenched them from the melt at a median of about 50 K/ps, with springs to keep hot anions from pairing. r²SCAN, in an earlier build of our DFT code, then aged each by keeping whichever of over 100 local disturbances lowered it, and r²SCAN+rVV10 relaxed it to zero stress. This record uses 3 of them, with their atoms relaxed again in VASP.", "atoms_in_a_cell": {"O": 72, "Ti": 36}, "check_against_measurements": "These reactions missed our check against the literature, which is thin, and covers only H₂O and H₂ at Si–O, Ge–O, Si–Si and Si–N. With zero-point energies, r²SCAN+rVV10's lowest energies of reaction were 0.5 to 1.6 eV under four measured enthalpies, in silica, a sodium silicate and amorphous silicon, with one sign right. That mean error of 1.1 eV, or 530% of their size, misses both our first mark of 35% and the looser 0.3 eV that replaced it. Looking afterwards, we found each measured value between our lowest and typical ones, so these quickly made cells' most strained bonds are probably weaker than those that such measurements see. Only two of three measured orders were right, as H₂ came out harder to free from silicon than from its nitride. Two barriers met their mark of 25% on average, which says little: H₂'s release from silicon was 36% too high, and SiO₂'s typical barrier for H₂O matched a value that a model only extrapolates from the growth of cracks.", "known_errors": "In 14 such reactions of small molecules, all four functionals put the top too low against CCSD(T), by 0.16 to 0.23 eV on average (12 to 18%). So their agreement doesn't bound the error, and a rate may be 10³ to 10⁴ times too high at 25 °C, though tunnelling would raise the true one. Their energies of reaction were 0.03 to 0.05 eV off (4 to 8%). At 26 bonds in films, none of them a sulphide or selenide, our second DFT code agreed in r²SCAN+rVV10 to about 0.01 eV (1 to 2%). So did a 2×2×2 mesh, but for In₂O₃ and silicon's Si–Si, where it was 0.05 to 0.08 eV higher (3 to 13%). The search can miss the molecule's lowest pose near a bond, which leaves a barrier too low. The rest is by the learned potential. In a cell twice as wide, tops moved by 0.05 eV on average (3%) and products by 0.08 eV (13%), mostly down. The choice of random bonds leaves a typical value unsure by about 0.2 eV (11% of a top, and 27% of an energy of reaction), and a lowest value depends on these cells' few most strained bonds. The search is less sure in a film with a metal. In three of six such cases, twice the effort found a top or products 0.3 to 0.4 eV lower (about half the lowest values' mean size). It moved medians by up to 0.4 eV (45% of their mean size) for H₂O, and by up to 1.9 eV (160%) for HBr in Al₂O₃, so a large molecule's typical values in a dense film mean little.", "definitions": "The molecule H–Y splits across one of the film's bonds M–X, to give M–Y and X–H. Here M is Ti, X is O, and Y is the molecule's other H. At a metal, Y usually ends among several cations, of which M is only one and needn't be the nearest, so a film's different bonds can give much the same products. H₂ might instead reduce the cations, with both H on O, which wasn't searched, and may end far lower. Energies over the free gas include the strain of making room in a cell of fixed volume, which a surface would spare, and which can outweigh the bonds' own energies in a dense film or for a large molecule. The molecule reacts alone, inside the film. A second molecule, a surface, a charge or a radical can lower the barrier greatly. Other reactions, as where H goes to an atom that isn't bonded to M, weren't searched, and may be easier or end lower. These products too may lie lower once they have moved further apart. The top is the path's highest saddle, and the barrier counts from the lowest minimum found before it, which is usually the intact molecule near the bond or bound to M. Its way through the film to that minimum isn't included, and may be the slower step. The potential also proposed other forms of the molecule and of the products near the path's two ends, and the ways between those and the path weren't followed. The energy of reaction is that of the products' lowest form found. Where the film relaxed lower once the gas was taken away, energies count from that. Rates are for one bond, by harmonic transition-state theory, with no tunnelling or back reaction. Only the molecule, M, X and X's own H vibrate, none more softly than 60 cm⁻¹. A prefactor goes with the barrier as given, and so holds the zero-point term. The rate at 1 bar is the rate once there times the chance that a molecule is there, in equilibrium with an ideal gas, and free energies have each gas at 1 bar. The film needn't last at these temperatures.", "search": "The cells have 608 such bonds. The potential searched 24 at random, and 24 more whose tops or products were their cell's lowest in a quicker look at the rest. At the random ones it found a saddle at 21 and products that didn't last at 3. Those counts aren't DFT's.", "summary_eV": {"the lowest top over the free gas": {"r²SCAN+rVV10": 1.13, "r²SCAN": 1.26, "rev-vdW-DF2": 1.2, "PBE0-D3(BJ)": 1.09, "note": "M and X stay bonded."}, "the barrier at the bond with the lowest top": {"r²SCAN+rVV10": 0.44, "r²SCAN": 0.45, "rev-vdW-DF2": 0.43, "PBE0-D3(BJ)": 0.48, "note": "M and X stay bonded."}, "the lowest energy of reaction": {"r²SCAN+rVV10": 0.45, "r²SCAN": 0.6, "rev-vdW-DF2": 0.5, "PBE0-D3(BJ)": 0.41, "note": "H₂ might instead reduce the cations, with both H on O, which wasn't searched, and may end far lower. M and X stay bonded."}, "a typical top over the free gas": {"r²SCAN+rVV10": 2.08, "r²SCAN": 2.21, "rev-vdW-DF2": 2.12, "PBE0-D3(BJ)": 1.98, "note": "It's over 3 bonds. M and X stay bonded at 2 of them. A doubt at one of them: With the gas taken from the path's start, the film relaxes to a form 0.19 eV over its first, so energies over the bare film may be too high by as much, and the barrier off by as much."}, "a typical barrier": {"note": "None is given at a metal, where it would mostly measure dragging a bound molecule from another cation to a crowded bond."}, "a typical energy of reaction": {"r²SCAN+rVV10": 1.56, "r²SCAN": 1.68, "rev-vdW-DF2": 1.61, "PBE0-D3(BJ)": 1.41, "note": "It's over 3 bonds. M and X stay bonded at 2 of them. A doubt at one of them: With the gas taken from the path's start, the film relaxes to a form 0.19 eV over its first, so energies over the bare film may be too high by as much, and the barrier off by as much."}}, "methods_agree_on": {"the sign of the lowest energy of reaction": true, "the sign of a typical energy of reaction": true, "the order of the bonds' tops": false, "the order of their energies of reaction": true}, "bonds": [{"cell": 1, "atoms_M_and_X": [84, 55], "chosen_for": "being typical", "outcome": "The path has one saddle. The barrier counts from another minimum of the molecule's, which lies 1.18 eV under the path's start. M and X stay bonded in the products.", "over_the_free_gas_and_the_bare_film_eV": {"before the top": {"r²SCAN+rVV10": 0.34, "r²SCAN": 0.48, "rev-vdW-DF2": 0.39, "PBE0-D3(BJ)": 0.37}, "top": {"r²SCAN+rVV10": 2.17, "r²SCAN": 2.3, "rev-vdW-DF2": 2.17, "PBE0-D3(BJ)": 2.12}, "products": {"r²SCAN+rVV10": 1.63, "r²SCAN": 1.76, "rev-vdW-DF2": 1.65, "PBE0-D3(BJ)": 1.52}}, "barrier_eV": {"r²SCAN+rVV10": 1.83, "r²SCAN": 1.81, "rev-vdW-DF2": 1.79, "PBE0-D3(BJ)": 1.74}, "r²SCAN+rVV10": {"zero-point_energies_to_add_eV": {"before the top": 0.16, "top": 0.16, "products": 0.28}, "top's_imaginary_wavenumber_with_the_rest_of_the_film_held_per_cm": 422, "bare_film": {"M's_neighbours_Å": "O 1.86, O 1.89, O 1.92, O 2.02, O 2.08, O 2.09", "X's_neighbours_Å": "Ti 1.92, Ti 1.92, Ti 2.10", "angles_at_X_from_M_degrees": [102, 160], "distances_Å": {"M–X": 1.92}, "Bader_charges": {"M": 2.32, "X": -1.2}, "gap_at_Γ_eV": {"r²SCAN+rVV10": 3.0, "PBE0-D3(BJ)": 4.96}}, "before the top": {"distances_Å": {"M–X": 1.92, "M–Y": 5.77, "Y–H": 0.75, "X–H": 4.72}, "Bader_charges": {"M": 2.32, "X": -1.19, "Y": 0.01, "H": 0.0}, "Y's_neighbours_Å": "H 0.75", "gap_at_Γ_eV": {"r²SCAN+rVV10": 2.98, "PBE0-D3(BJ)": 4.92}}, "top": {"distances_Å": {"M–X": 2.11, "M–Y": 1.73, "Y–H": 1.11, "X–H": 1.1}, "Bader_charges": {"M": 2.22, "X": -1.24, "Y": -0.34, "H": 0.5}, "gap_at_Γ_eV": {"r²SCAN+rVV10": 2.39, "PBE0-D3(BJ)": 4.18}}, "products": {"distances_Å": {"M–X": 2.12, "M–Y": 1.77, "Y–H": 1.98, "X–H": 0.99}, "Bader_charges": {"M": 2.25, "X": -1.3, "Y": -0.33, "H": 0.64}, "Y's_neighbours_Å": "Ti 1.76, Ti 1.77", "other_bonds_changed": {"made": {"O–Ti": 1, "Ti–H(Y)": 1}, "parted": {"O–Ti": 2}}, "gap_at_Γ_eV": {"r²SCAN+rVV10": 2.46, "PBE0-D3(BJ)": 4.28}}, "atoms_about_M_at_the_top_Å": "Ti(M) 0.00 0.00 0.00; H(Y) -0.11 1.04 1.38; O -0.31 -0.17 -1.87; O -1.77 -0.26 0.69; H(H) 0.54 0.27 1.84; O -0.19 -1.98 0.03; O 1.67 1.08 -0.50; O(X) 1.22 -0.57 1.63; O -0.64 2.00 -0.57; Ti 0.02 1.82 -2.33; Ti 1.07 -2.55 1.43; O 1.16 2.66 1.57; Ti -0.51 3.20 0.89; O -2.11 2.19 1.58; Ti -2.55 0.53 2.28; O -0.51 -2.57 2.50; O -1.04 0.73 3.40; O 3.56 0.56 1.77; Ti 2.76 -0.52 3.14; O 2.58 -2.42 2.62; O 1.30 -0.85 4.34", "rates": {"25 °C": {"log10_prefactor_per_s": 12.5, "log10_rate_once_there_per_s": -18.4, "log10_rate_at_1_bar_per_s": -31.9, "its_range_over_the_methods": [-34.0, -31.0], "free_energy_of_reaction_eV": 2.21}, "400 °C": {"log10_prefactor_per_s": 12.3, "log10_rate_once_there_per_s": -1.4, "log10_rate_at_1_bar_per_s": -10.6, "its_range_over_the_methods": [-11.6, -10.3], "free_energy_of_reaction_eV": 2.73}, "900 °C": {"log10_prefactor_per_s": 12.1, "log10_rate_once_there_per_s": 4.3, "log10_rate_at_1_bar_per_s": -3.5, "its_range_over_the_methods": [-4.0, -3.2], "free_energy_of_reaction_eV": 3.44}}}}, {"cell": 2, "atoms_M_and_X": [82, 60], "chosen_for": "being typical", "outcome": "The path has one saddle. The barrier counts from another minimum of the molecule's, which lies 1.65 eV under the path's start.", "over_the_free_gas_and_the_bare_film_eV": {"before the top": {"r²SCAN+rVV10": 0.2, "r²SCAN": 0.33, "rev-vdW-DF2": 0.29, "PBE0-D3(BJ)": 0.12}, "top": {"r²SCAN+rVV10": 2.01, "r²SCAN": 2.14, "rev-vdW-DF2": 2.03, "PBE0-D3(BJ)": 2.0}, "products": {"r²SCAN+rVV10": 1.76, "r²SCAN": 1.88, "rev-vdW-DF2": 1.8, "PBE0-D3(BJ)": 1.61}}, "barrier_eV": {"r²SCAN+rVV10": 1.81, "r²SCAN": 1.8, "rev-vdW-DF2": 1.73, "PBE0-D3(BJ)": 1.88}, "r²SCAN+rVV10": {"zero-point_energies_to_add_eV": {"before the top": 0.17, "top": 0.14, "products": 0.24}, "top's_imaginary_wavenumber_with_the_rest_of_the_film_held_per_cm": 190, "bare_film": {"M's_neighbours_Å": "O 1.70, O 1.93, O 2.01, O 2.07, O 2.07, O 2.22", "X's_neighbours_Å": "Ti 1.92, Ti 2.08, Ti 2.11, Ti 2.22", "angles_at_X_from_M_degrees": [101, 109, 141], "distances_Å": {"M–X": 2.22}, "Bader_charges": {"M": 2.27, "X": -1.22}, "gap_at_Γ_eV": {"r²SCAN+rVV10": 3.0, "PBE0-D3(BJ)": 4.97}}, "before the top": {"distances_Å": {"M–X": 2.23, "M–Y": 4.9, "Y–H": 0.75, "X–H": 3.77}, "Bader_charges": {"M": 2.27, "X": -1.21, "Y": 0.01, "H": -0.01}, "Y's_neighbours_Å": "H 0.75", "gap_at_Γ_eV": {"r²SCAN+rVV10": 2.98, "PBE0-D3(BJ)": 4.95}}, "top": {"distances_Å": {"M–X": 2.99, "M–Y": 1.92, "Y–H": 0.95, "X–H": 1.23}, "Bader_charges": {"M": 2.22, "X": -1.19, "Y": -0.41, "H": 0.41}, "other_bonds_changed": {"made": {"O–Ti": 2}, "parted": {"O–Ti": 2, "O–Ti(M)": 1}}, "gap_at_Γ_eV": {"r²SCAN+rVV10": 2.89, "PBE0-D3(BJ)": 4.75}}, "products": {"distances_Å": {"M–X": 3.14, "M–Y": 1.93, "Y–H": 1.6, "X–H": 0.98}, "Bader_charges": {"M": 2.21, "X": -1.27, "Y": -0.5, "H": 0.61}, "Y's_neighbours_Å": "Ti 1.91, Ti 1.93", "other_bonds_changed": {"made": {"O–Ti": 3, "Ti–H(Y)": 1}, "parted": {"O–Ti": 4, "O–Ti(M)": 1}}, "gap_at_Γ_eV": {"r²SCAN+rVV10": 2.9, "PBE0-D3(BJ)": 4.74}}, "atoms_about_M_at_the_top_Å": "Ti(M) 0.00 0.00 0.00; O 1.45 0.00 1.05; O -1.21 1.22 0.55; O -0.47 -1.80 0.19; H(Y) 1.26 -0.79 -1.21; O 0.21 1.35 -1.46; H(H) 0.58 -1.05 -1.81; O -2.40 -0.36 -1.42; Ti -1.62 2.03 -1.38; O(X) -0.26 -1.38 -2.65; Ti 0.97 -2.87 0.28; O 2.95 1.02 -0.95; Ti 3.29 -0.47 0.27; Ti 1.87 1.64 -2.40; O 2.76 -2.33 -0.21; Ti -2.09 -0.69 -3.28; O 0.94 -3.50 -1.62; O 1.57 0.44 -3.65; Ti -0.67 -3.41 -2.71; Ti 0.82 -1.12 -4.36; O 2.29 -2.15 -3.43; O -2.24 -2.61 -3.35; O -0.91 -0.45 -4.87; O 0.06 -2.92 -4.53", "rates": {"25 °C": {"log10_prefactor_per_s": 13.1, "log10_rate_once_there_per_s": -17.5, "log10_rate_at_1_bar_per_s": -28.9, "its_range_over_the_methods": [-30.9, -28.7], "free_energy_of_reaction_eV": 2.31}, "400 °C": {"log10_prefactor_per_s": 12.7, "log10_rate_once_there_per_s": -0.8, "log10_rate_at_1_bar_per_s": -9.3, "its_range_over_the_methods": [-10.3, -9.3], "free_energy_of_reaction_eV": 2.83}, "900 °C": {"log10_prefactor_per_s": 12.5, "log10_rate_once_there_per_s": 4.7, "log10_rate_at_1_bar_per_s": -2.7, "its_range_over_the_methods": [-3.2, -2.7], "free_energy_of_reaction_eV": 3.52}}}, "doubts": ["Some of these results are doubtful; see the notes after them."], "notes_on_the_results": {"doubts": ["With the gas taken from the path's start, the film relaxes to a form 0.19 eV over its first, so energies over the bare film may be too high by as much, and the barrier off by as much."]}}, {"cell": 3, "atoms_M_and_X": [76, 47], "chosen_for": "a low top", "outcome": "The path has one saddle. The molecule rests on another atom than M, and the barrier includes its move from there, where it may split more easily. M and X stay bonded in the products.", "over_the_free_gas_and_the_bare_film_eV": {"before the top": {"r²SCAN+rVV10": 0.69, "r²SCAN": 0.81, "rev-vdW-DF2": 0.77, "PBE0-D3(BJ)": 0.62}, "top": {"r²SCAN+rVV10": 1.13, "r²SCAN": 1.26, "rev-vdW-DF2": 1.2, "PBE0-D3(BJ)": 1.09}, "products": {"r²SCAN+rVV10": 0.76, "r²SCAN": 0.89, "rev-vdW-DF2": 0.84, "PBE0-D3(BJ)": 0.63}}, "barrier_eV": {"r²SCAN+rVV10": 0.44, "r²SCAN": 0.45, "rev-vdW-DF2": 0.43, "PBE0-D3(BJ)": 0.48}, "r²SCAN+rVV10": {"zero-point_energies_to_add_eV": {"before the top": 0.22, "top": 0.11, "products": 0.23}, "top's_imaginary_wavenumber_with_the_rest_of_the_film_held_per_cm": 493, "bare_film": {"M's_neighbours_Å": "O 1.81, O 1.87, O 1.87, O 1.95, O 1.97", "X's_neighbours_Å": "Ti 1.87, Ti 1.89, Ti 2.20", "angles_at_X_from_M_degrees": [101, 124], "distances_Å": {"M–X": 1.87}, "Bader_charges": {"M": 2.27, "X": -1.16}, "gap_at_Γ_eV": {"r²SCAN+rVV10": 3.0, "PBE0-D3(BJ)": 4.96}}, "before the top": {"distances_Å": {"M–X": 1.91, "M–Y": 2.3, "Y–H": 0.76, "X–H": 2.04}, "Bader_charges": {"M": 2.27, "X": -1.17, "Y": -0.01, "H": 0.01}, "Y's_neighbours_Å": "H 0.76, Ti 2.06", "other_bonds_changed": {"made": {"O–Ti": 1}}, "gap_at_Γ_eV": {"r²SCAN+rVV10": 2.98, "PBE0-D3(BJ)": 4.94}}, "top": {"distances_Å": {"M–X": 2.0, "M–Y": 2.5, "Y–H": 0.99, "X–H": 1.2}, "Bader_charges": {"M": 2.26, "X": -1.2, "Y": -0.42, "H": 0.44}, "other_bonds_changed": {"made": {"O–Ti": 1, "Ti–H(Y)": 1}}, "gap_at_Γ_eV": {"r²SCAN+rVV10": 2.94, "PBE0-D3(BJ)": 4.82}}, "products": {"distances_Å": {"M–X": 2.09, "M–Y": 1.93, "Y–H": 2.12, "X–H": 1.0}, "Bader_charges": {"M": 2.26, "X": -1.31, "Y": -0.49, "H": 0.68}, "Y's_neighbours_Å": "Ti 1.83, Ti 1.93", "other_bonds_changed": {"made": {"O–Ti": 1, "Ti–H(Y)": 1}, "parted": {"O–Ti": 1}}, "gap_at_Γ_eV": {"r²SCAN+rVV10": 2.85, "PBE0-D3(BJ)": 4.69}}, "atoms_about_M_at_the_top_Å": "Ti(M) 0.00 0.00 0.00; O 0.30 0.31 -1.71; O -1.48 -1.12 -0.14; O 0.74 -1.54 0.87; O 1.70 0.79 0.64; O(X) -0.69 1.65 0.90; H(H) -1.04 0.88 1.75; H(Y) -1.38 0.01 2.09; O 2.60 -0.78 -1.20; Ti -0.67 -2.84 0.58; Ti 0.98 2.63 1.08; O -1.24 2.68 -1.26; O -3.19 0.99 0.28; Ti -2.47 2.73 0.13; O -1.85 -2.37 2.22; O 0.39 -0.28 3.79; Ti -1.23 -0.97 3.67; O 0.12 2.57 3.36; Ti -3.61 0.84 2.28; O -3.90 -0.95 1.86; O -2.92 2.69 2.06; O 0.51 4.36 1.22; O -2.64 0.37 3.87", "rates": {"25 °C": {"log10_prefactor_per_s": 14.7, "log10_rate_once_there_per_s": 7.2, "log10_rate_at_1_bar_per_s": -13.4, "its_range_over_the_methods": [-15.6, -12.8], "free_energy_of_reaction_eV": 1.3}, "400 °C": {"log10_prefactor_per_s": 13.8, "log10_rate_once_there_per_s": 10.4, "log10_rate_at_1_bar_per_s": -2.4, "its_range_over_the_methods": [-3.3, -2.1], "free_energy_of_reaction_eV": 1.81}, "900 °C": {"log10_prefactor_per_s": 13.4, "log10_rate_once_there_per_s": 11.5, "log10_rate_at_1_bar_per_s": 1.4, "its_range_over_the_methods": [0.8, 1.5], "free_energy_of_reaction_eV": 2.49}}}}, {"cell": 3, "atoms_M_and_X": [84, 27], "chosen_for": "low products", "outcome": "The path has one saddle. The products' lowest form is 0.25 eV under the path's own end. M and X stay bonded in the products.", "over_the_free_gas_and_the_bare_film_eV": {"before the top": {"r²SCAN+rVV10": 0.69, "r²SCAN": 0.81, "rev-vdW-DF2": 0.77, "PBE0-D3(BJ)": 0.62}, "top": {"r²SCAN+rVV10": 1.43, "r²SCAN": 1.55, "rev-vdW-DF2": 1.54, "PBE0-D3(BJ)": 1.29}, "products": {"r²SCAN+rVV10": 0.45, "r²SCAN": 0.6, "rev-vdW-DF2": 0.5, "PBE0-D3(BJ)": 0.41}}, "barrier_eV": {"r²SCAN+rVV10": 0.74, "r²SCAN": 0.74, "rev-vdW-DF2": 0.77, "PBE0-D3(BJ)": 0.67}, "r²SCAN+rVV10": {"zero-point_energies_to_add_eV": {"before the top": 0.22, "top": 0.14, "products": 0.24}, "top's_imaginary_wavenumber_with_the_rest_of_the_film_held_per_cm": 716, "bare_film": {"M's_neighbours_Å": "O 1.78, O 1.82, O 1.89, O 1.97, O 2.13", "X's_neighbours_Å": "Ti 1.82, Ti 1.83", "angles_at_X_from_M_degrees": [146], "distances_Å": {"M–X": 1.82}, "Bader_charges": {"M": 2.27, "X": -1.11}, "gap_at_Γ_eV": {"r²SCAN+rVV10": 3.0, "PBE0-D3(BJ)": 4.96}}, "before the top": {"distances_Å": {"M–X": 1.95, "M–Y": 2.08, "Y–H": 0.76, "X–H": 2.42}, "Bader_charges": {"M": 2.26, "X": -1.2, "Y": 0.02, "H": -0.02}, "Y's_neighbours_Å": "H 0.76, Ti 2.08", "other_bonds_changed": {"made": {"O(X)–Ti": 1}}, "gap_at_Γ_eV": {"r²SCAN+rVV10": 2.98, "PBE0-D3(BJ)": 4.94}}, "top": {"distances_Å": {"M–X": 2.0, "M–Y": 1.9, "Y–H": 0.97, "X–H": 1.25}, "Bader_charges": {"M": 2.25, "X": -1.13, "Y": -0.4, "H": 0.4}, "other_bonds_changed": {"made": {"Ti–H(Y)": 1}}, "gap_at_Γ_eV": {"r²SCAN+rVV10": 2.77, "PBE0-D3(BJ)": 4.63}}, "products": {"distances_Å": {"M–X": 2.03, "M–Y": 1.84, "Y–H": 3.2, "X–H": 1.0}, "Bader_charges": {"M": 2.25, "X": -1.26, "Y": -0.48, "H": 0.67}, "Y's_neighbours_Å": "Ti 1.84, Ti 1.85", "other_bonds_changed": {"made": {"O–Ti": 3, "Ti–H(Y)": 1}, "parted": {"O–Ti": 1}}, "gap_at_Γ_eV": {"r²SCAN+rVV10": 2.92, "PBE0-D3(BJ)": 4.8}}, "atoms_about_M_at_the_top_Å": "Ti(M) 0.00 0.00 0.00; O 1.58 0.77 0.29; O -0.57 0.19 1.80; H(Y) 0.39 0.94 -1.60; O 0.40 -1.75 0.64; H(H) -0.35 1.43 -1.23; O(X) -1.27 1.49 -0.38; O -0.83 -1.28 -1.45; Ti -0.49 -1.63 2.35; O 1.78 -0.46 -2.76; O -2.94 0.16 -1.93; Ti -1.43 2.08 2.54; Ti -2.64 1.97 -1.57; Ti 0.97 1.18 -3.47; O -0.45 0.00 -3.81; O 1.19 3.65 -0.31; O 0.35 2.87 -2.83; O -1.47 3.64 1.34; O 2.71 1.89 -2.91; O -2.13 2.13 -3.46; O -1.99 3.84 -1.67", "rates": {"25 °C": {"log10_prefactor_per_s": 14.3, "log10_rate_once_there_per_s": 1.7, "log10_rate_at_1_bar_per_s": -19.0, "its_range_over_the_methods": [-21.0, -16.7], "free_energy_of_reaction_eV": 1.0}, "400 °C": {"log10_prefactor_per_s": 13.6, "log10_rate_once_there_per_s": 8.0, "log10_rate_at_1_bar_per_s": -4.9, "its_range_over_the_methods": [-5.8, -3.9], "free_energy_of_reaction_eV": 1.51}, "900 °C": {"log10_prefactor_per_s": 13.3, "log10_rate_once_there_per_s": 10.2, "log10_rate_at_1_bar_per_s": -0.1, "its_range_over_the_methods": [-0.6, 0.5], "free_energy_of_reaction_eV": 2.21}}}}, {"cell": 3, "atoms_M_and_X": [88, 58], "chosen_for": "a low top", "outcome": "The path has one saddle. The products' lowest form is 0.22 eV under the path's own end. M and X stay bonded in the products.", "over_the_free_gas_and_the_bare_film_eV": {"before the top": {"r²SCAN+rVV10": 0.3, "r²SCAN": 0.44, "rev-vdW-DF2": 0.38, "PBE0-D3(BJ)": 0.24}, "top": {"r²SCAN+rVV10": 1.17, "r²SCAN": 1.3, "rev-vdW-DF2": 1.24, "PBE0-D3(BJ)": 1.11}, "products": {"r²SCAN+rVV10": 0.78, "r²SCAN": 0.91, "rev-vdW-DF2": 0.86, "PBE0-D3(BJ)": 0.59}}, "barrier_eV": {"r²SCAN+rVV10": 0.87, "r²SCAN": 0.87, "rev-vdW-DF2": 0.86, "PBE0-D3(BJ)": 0.87}, "r²SCAN+rVV10": {"zero-point_energies_to_add_eV": {"before the top": 0.15, "top": 0.11, "products": 0.24}, "top's_imaginary_wavenumber_with_the_rest_of_the_film_held_per_cm": 371, "bare_film": {"M's_neighbours_Å": "O 1.83, O 1.88, O 1.93, O 1.97, O 2.06, O 2.21", "X's_neighbours_Å": "Ti 1.79, Ti 1.83", "angles_at_X_from_M_degrees": [146], "distances_Å": {"M–X": 1.83}, "Bader_charges": {"M": 2.32, "X": -1.08}, "gap_at_Γ_eV": {"r²SCAN+rVV10": 3.0, "PBE0-D3(BJ)": 4.96}}, "before the top": {"distances_Å": {"M–X": 1.83, "M–Y": 3.74, "Y–H": 0.74, "X–H": 2.08}, "Bader_charges": {"M": 2.32, "X": -1.08, "Y": 0.0, "H": -0.01}, "Y's_neighbours_Å": "H 0.74", "gap_at_Γ_eV": {"r²SCAN+rVV10": 3.0, "PBE0-D3(BJ)": 4.94}}, "top": {"distances_Å": {"M–X": 1.97, "M–Y": 2.5, "Y–H": 1.06, "X–H": 1.14}, "Bader_charges": {"M": 2.3, "X": -1.15, "Y": -0.41, "H": 0.48}, "other_bonds_changed": {"made": {"O–Ti(M)": 1, "Ti–H(Y)": 1}}, "gap_at_Γ_eV": {"r²SCAN+rVV10": 2.6, "PBE0-D3(BJ)": 4.38}}, "products": {"distances_Å": {"M–X": 1.99, "M–Y": 1.88, "Y–H": 2.7, "X–H": 1.02}, "Bader_charges": {"M": 2.27, "X": -1.24, "Y": -0.4, "H": 0.67}, "Y's_neighbours_Å": "Ti 1.82, Ti 1.88", "other_bonds_changed": {"made": {"O–Ti(M)": 1, "Ti–H(Y)": 1}, "parted": {"O–Ti(M)": 1}}, "gap_at_Γ_eV": {"r²SCAN+rVV10": 2.57, "PBE0-D3(BJ)": 4.39}}, "atoms_about_M_at_the_top_Å": "Ti(M) 0.00 0.00 0.00; O 1.68 0.26 0.60; O 0.02 1.66 -0.91; O(X) -1.67 -1.02 0.17; O -0.77 1.27 1.35; O 0.91 -1.95 -0.18; H(H) -2.14 -0.12 -0.35; O 0.01 -0.66 -2.15; H(Y) -2.20 0.81 -0.85; O 0.21 -1.14 2.33; Ti 1.98 -1.21 1.71; Ti -1.73 2.47 -0.13; Ti -2.63 -2.59 0.25; O -0.95 -3.60 0.52; O -3.15 1.88 1.02; O -1.91 2.92 -1.96; O -2.87 0.23 -3.25; O -2.91 -2.94 -1.58; O -4.34 -1.65 0.15; O -4.47 2.49 -1.01", "rates": {"25 °C": {"log10_prefactor_per_s": 13.1, "log10_rate_once_there_per_s": -1.6, "log10_rate_at_1_bar_per_s": -14.2, "its_range_over_the_methods": [-16.5, -13.2], "free_energy_of_reaction_eV": 1.34}, "400 °C": {"log10_prefactor_per_s": 12.6, "log10_rate_once_there_per_s": 6.1, "log10_rate_at_1_bar_per_s": -2.8, "its_range_over_the_methods": [-3.8, -2.4], "free_energy_of_reaction_eV": 1.87}, "900 °C": {"log10_prefactor_per_s": 12.3, "log10_rate_once_there_per_s": 8.6, "log10_rate_at_1_bar_per_s": 1.1, "its_range_over_the_methods": [0.5, 1.3], "free_energy_of_reaction_eV": 2.59}}}, "doubts": ["Some of these results are doubtful; see the notes after them."], "notes_on_the_results": {"doubts": ["The path's own end is only 0.16 eV under its top, so the way on to the products' lowest form may pass higher."]}}, {"cell": 3, "atoms_M_and_X": [101, 44], "chosen_for": "being typical", "outcome": "The path has one saddle. M and X stay bonded in the products.", "over_the_free_gas_and_the_bare_film_eV": {"before the top": {"r²SCAN+rVV10": 0.68, "r²SCAN": 0.81, "rev-vdW-DF2": 0.7, "PBE0-D3(BJ)": 0.66}, "top": {"r²SCAN+rVV10": 2.07, "r²SCAN": 2.2, "rev-vdW-DF2": 2.17, "PBE0-D3(BJ)": 1.82}, "products": {"r²SCAN+rVV10": 1.28, "r²SCAN": 1.42, "rev-vdW-DF2": 1.37, "PBE0-D3(BJ)": 1.1}}, "barrier_eV": {"r²SCAN+rVV10": 1.4, "r²SCAN": 1.39, "rev-vdW-DF2": 1.47, "PBE0-D3(BJ)": 1.16}, "r²SCAN+rVV10": {"zero-point_energies_to_add_eV": {"before the top": 0.19, "top": 0.21, "products": 0.26}, "top's_imaginary_wavenumber_with_the_rest_of_the_film_held_per_cm": 411, "bare_film": {"M's_neighbours_Å": "O 1.91, O 1.92, O 1.92, O 1.92, O 1.97, O 2.05", "X's_neighbours_Å": "Ti 1.92, Ti 1.94, Ti 2.10", "angles_at_X_from_M_degrees": [97, 155], "distances_Å": {"M–X": 1.92}, "Bader_charges": {"M": 2.31, "X": -1.18}, "gap_at_Γ_eV": {"r²SCAN+rVV10": 3.0, "PBE0-D3(BJ)": 4.96}}, "before the top": {"distances_Å": {"M–X": 1.97, "M–Y": 2.14, "Y–H": 0.75, "X–H": 2.1}, "Bader_charges": {"M": 2.3, "X": -1.18, "Y": 0.06, "H": -0.06}, "Y's_neighbours_Å": "H 0.75, Ti 2.14", "other_bonds_changed": {"made": {"O–Ti": 1}}, "gap_at_Γ_eV": {"r²SCAN+rVV10": 2.95, "PBE0-D3(BJ)": 4.91}}, "top": {"distances_Å": {"M–X": 2.92, "M–Y": 1.71, "Y–H": 1.64, "X–H": 0.98}, "Bader_charges": {"M": 2.19, "X": -1.22, "Y": -0.41, "H": 0.6}, "other_bonds_changed": {"made": {"O–Ti": 1}}, "gap_at_Γ_eV": {"r²SCAN+rVV10": 2.4, "PBE0-D3(BJ)": 4.24}}, "products": {"distances_Å": {"M–X": 2.06, "M–Y": 1.69, "Y–H": 3.11, "X–H": 0.98}, "Bader_charges": {"M": 2.19, "X": -1.27, "Y": -0.35, "H": 0.64}, "Y's_neighbours_Å": "Ti 1.69", "gap_at_Γ_eV": {"r²SCAN+rVV10": 1.95, "PBE0-D3(BJ)": 3.77}}, "atoms_about_M_at_the_top_Å": "Ti(M) 0.00 0.00 0.00; H(Y) 0.35 0.02 -1.67; O -1.50 1.11 0.21; O -1.20 -1.33 -0.63; O 1.00 -1.60 0.28; O 0.39 0.50 1.90; O 1.03 1.76 -0.19; H(H) 1.80 -0.63 -1.24; O(X) 2.63 -0.11 -1.27; Ti -1.36 1.06 2.38; Ti 0.09 -2.87 -0.70; O -2.25 0.42 -2.27; Ti 2.88 1.67 -0.15; Ti -1.86 -1.39 -2.46; O -0.15 -2.43 -2.51; O 4.07 0.29 0.61; O 1.24 0.20 -3.94; Ti 2.88 0.43 -3.11; O 3.50 -2.49 0.22; O 2.60 -1.67 -3.16; O 3.72 1.79 -1.86; Ti 3.35 -2.90 -2.02", "rates": {"25 °C": {"log10_prefactor_per_s": 12.3, "log10_rate_once_there_per_s": -11.3, "log10_rate_at_1_bar_per_s": -31.1, "its_range_over_the_methods": [-33.2, -26.8], "free_energy_of_reaction_eV": 1.84}, "400 °C": {"log10_prefactor_per_s": 12.6, "log10_rate_once_there_per_s": 2.1, "log10_rate_at_1_bar_per_s": -10.2, "its_range_over_the_methods": [-11.1, -8.3], "free_energy_of_reaction_eV": 2.35}, "900 °C": {"log10_prefactor_per_s": 12.6, "log10_rate_once_there_per_s": 6.6, "log10_rate_at_1_bar_per_s": -3.1, "its_range_over_the_methods": [-3.7, -2.0], "free_energy_of_reaction_eV": 3.03}}}}], "run_times": ["r²SCAN+rVV10 relaxation of the film alone, in VASP, 3 runs (108 atoms): 407 to 551 s each on 16 vCPUs (AMD EPYC, Intel Xeon).", "a search for the reaction's paths with the learned potential PET-MAD and D3(BJ), 3 runs (110 atoms): 3,436 to 5,077 s each on 8 vCPUs (Intel Xeon).", "r²SCAN+rVV10 search for the saddle and its two sides, in VASP, with the learned potential PET-MAD choosing the steps, 6 runs (110 atoms): 2,590 to 3,825 s each on 16 vCPUs (AMD EPYC, Intel Xeon).", "r²SCAN+rVV10 relaxation of the products, in VASP, with the learned potential PET-MAD choosing the steps, 6 runs (110 atoms): 391 to 1,453 s each on 16 vCPUs (AMD EPYC, Intel Xeon).", "single points in r²SCAN+rVV10, then rev-vdW-DF2, then r²SCAN, then PBE0-D3(BJ), in VASP, 22 runs (2 to 110 atoms): 162 to 15,802 s each on 16 vCPUs (AMD EPYC, Intel Xeon).", "r²SCAN+rVV10 vibrations of the reacting atoms, by finite differences, in VASP, 24 runs (108 to 110 atoms): 984 to 4,291 s each on 16 vCPUs (AMD EPYC, Intel Xeon).", "r²SCAN+rVV10 single points with no spin, opposed spins and as a triplet, in VASP, 12 runs (110 atoms): 804 to 1,683 s each on 16 vCPUs (AMD EPYC, Intel Xeon).", "r²SCAN+rVV10 relaxation of the film once the gas is taken out, in VASP, with the learned potential PET-MAD choosing the steps, 6 runs (108 atoms): 370 to 1,451 s each on 16 vCPUs (AMD EPYC, Intel Xeon).", "r²SCAN+rVV10 relaxation and vibrations of the free gas, in VASP (2 atoms): 198 s on 16 vCPUs (AMD EPYC)."]}